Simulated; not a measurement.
{"formula": "Ba3Sc2O5S", "space_group": "P4/mmm", "property": "barrier to an ion's migration", "of": {"ion": "Ba", "charge": 2, "mechanism": "vacancy", "path": "the easiest"}, "method": {"name": "HSE06 in a supercell, on paths from nudged elastic bands in the learned potential PET-MAD", "program": "The DFT code, with UPET 0.3.1 and ASE 3.30 for the paths", "known_error": "In our tests on 21 barriers of charged defects in insulators, nearly all of them vacancies, HSE06 missed the measured one by 0.16 eV on average and was too low in 17, where r²SCAN missed by 0.13 eV."}, "notes": ["The barrier is the least energy, above the lowest form of one isolated vacancy, at which the hops that were found join into an endless path. The energy to make the vacancy, its binding to other defects, and zero-point motion are left out.", "The supercell has 88 atoms and repeats every 11.7 Å, with the crystal's lattice held. The vacancy is made by removing Ba²⁺, against a uniform background charge, so no polaron goes with it. The lattice is r²SCAN's, and HSE06's own could give another barrier. The potential has no notion of charge, so its own energies may be those of another charge.", "The potential's own figures and the size corrections come from structures that the learned potential PET-MAD relaxed and DFT didn't. The potential was trained on r²SCAN, and has no notion of charge.", "Each energy has its own size correction, for the strain between the defect and its periodic copies, which the potential finds in a cell of 176 atoms. By a sum over point charges, the charge's interaction with its copies makes the barrier too high by about 0.6 eV divided by the static permittivity, which wasn't calculated.", "HSE06 samples the supercell's whole zone with one special k-point.", "An element's sites are numbered in the order in which the structure lists them.", "The search follows a limited number of forms and hops, and can miss a lower path.", "Fixed settings of the search for hops, unless a run says otherwise: BFGS relaxes the defect's forms to 0.015 eV/Å or for 150 steps, whichever comes first. Each hop is first relaxed halfway along, in up to 5 of the roomiest ways past the atoms in between. Only hops that may bear on a barrier, and a few more, get a band, by one of those ways. Another way gets one only if its middle lies below that band's top, so a lower way can be missed. A band starts with 5 to 9 images between its ends, and has springs of 1 eV/Å² and the improved tangent. FIRE moves it to 0.3 eV/Å or for 25 steps, and then, with its top image climbing and looser limits for the others, to 0.04 eV/Å or for 80 steps. A band that passes a resting place is split there. A top image that hasn't settled is then moved on its own, by BFGS. A hop is given up if its ends relax to other places, if over 0.12 eV/Å is left on its top image, or if an atom jumps over 2.2 Å between images. In a larger cell BFGS relaxes each form and saddle to 0.01 eV/Å or for 110 steps, with a saddle kept from moving along its unstable mode, or along its band if none is found. It counts as lost there if its fastest atom's distance to one of its 4 nearest neighbours changes by over 0.3 Å. Any band still running 120 minutes into the search is stopped, and so is any relaxation at 180 minutes.", "Fixed settings of the denser bands in PET-MAD: up to 12 hops that still have no saddle, and may decide the easiest path or the barrier that was asked for, get such bands from two starts, and keep the lower. Those have 7 to 35 images between their ends, whatever number the run has set, and springs of 5 eV/Å². FIRE moves them whole for up to 250 steps, and only then do their top images climb, by BFGS. They are given up 220 minutes into the search, and in this potential the search's other two limits on time are 180 minutes longer than usual.", "Fixed settings of DFT's correction of a hop: it takes up to 10 quasi-Newton steps, which start from the potential's force constants and move no atom over 0.2 Å. They end once the next is predicted to change the energy by under 0.02 eV, or 0.06 after the last that is allowed, and that change is added. A saddle whose first forces reach 0.15 eV/Å (rms) is also tested by a step off it, if any step is left. HSE06 takes its own such steps after the semilocal functional's, from that one's geometry and force constants wherever it has settled the cell.", "The remaining notes are on the crystal's structure and ground state.", "The gap in r²SCAN is typically 20 to 30% too narrow, by our tests."], "values": {"barrier_eV": 1.99, "path_crosses_the_crystal": "in the ab plane", "hops_calculated_in_DFT": [{"between": "Ba2 and Ba2", "length_Å": 4.15, "direction": "along a", "saddle_above_the_lowest_form_eV": 1.99}], "neighbours_of_the_moving_ion": {"at_the_limiting_saddle": "1 O at 2.44 Å and 2 S at 2.93 Å", "nearest_other_atom_there": "Sc at 3.17 Å", "nearest_O_there_had_they_not_moved": "1.88 Å", "nearest_O_when_it_is_on_its_lattice_site": "4 at 2.69 Å"}, "size_correction_in_the_barrier_eV": -0.21, "by_the_learned_potential_alone": {"barrier_eV": 2.08, "energies_along_the_limiting_hop_without_size_correction_eV": [0.19, 0.53, 1.28, 1.97, 2.29, 1.93, 1.22, 0.49, 0.19], "limiting_hop_bows_by_Å": 0.1}}, "structure": {"cell": {"a": 4.145, "c": 11.433}, "sites": [["Ba", "1a", 0, 0, 0], ["Ba", "2g", 0, 0, 0.3479], ["Sc", "2h", 0.5, 0.5, 0.1733], ["O", "1c", 0.5, 0.5, 0], ["O", "4i", 0, 0.5, 0.1979], ["S", "1d", 0.5, 0.5, 0.5]], "relaxed_in": "r²SCAN", "starting_structure": "a calculated one, made by putting other elements into a structure from the Materials Project or the Crystallography Open Database and relaxing it with the learned potential PET-OMat"}, "ground_state": {"method": "r²SCAN", "program": "dft", "energy_above_hull_meV_per_atom": 0, "magnetic_order": "none"}, "notes_on_the_results": {"notes": ["As the potential relaxes it, without DFT, the vacancy is lowest at Ba1. It is 0.17 eV higher at Ba2.", "The search found no way from Ba1 onto the endless path that is as low as the path itself, whose forms lie about 0.2 eV or more above that one. That difference is part of the barrier, which therefore suits vacancies that have had time to settle among their forms. One that is already on the path moves more easily.", "For comparison, r²SCAN by the DFT code puts the limiting saddle 1.94 eV above the same form of the vacancy, with the same correction for the cell's size, where HSE06 has 1.99. r²SCAN's forces were already small for the vacancy, which it left as the potential had relaxed it.", "On the vacancy as the potential had relaxed it, HSE06 found forces of 0.10 eV/Å (rms), and took 1 step, which moved atoms by up to 0.04 Å. On the saddle as r²SCAN had relaxed it, HSE06 found forces of 0.06 eV/Å (rms), for which the change from relaxing, under 0.02 eV, was only estimated.", "Of 8 candidate hops, the potential has a finished band for 4. The search dropped 4 of the 8 beforehand, for lying over about 5 eV halfway or for sliding to another resting place. With no correction for the cell's size, it has the limiting hop's top at 2.29 eV. The lowest hops that this calculation left to the potential are one from Ba2 to Ba2, of 3.48 Å along c, with its top at 0.72 eV; one from Ba1 to Ba1, of 4.15 Å along a, at 3.45 eV; one from Ba1 to Ba2, of 3.98 Å along c, at 3.58 eV.", "HSE06's barrier was sought only for the easiest path. In the semilocal functional, the easiest path takes 1.94 eV, and joining hops into one network in all three directions takes 3.26 eV, by a calculation that rests partly on structures which only the potential relaxed.", "In the supercell the potential has 2.29 eV for the saddle that limits its own easiest path, and on the same structures, with no atom moved, a second potential, PET-OMat, has 1.93 eV."]}, "run_times": {"this_property": ["HSE06 single point, 4 runs: from 9 s (11 atoms, 16 k-points) to 62 s (87 atoms, 1 k-point, charged cell) on 16 vCPUs (AMD EPYC), summing to 3.2 min.", "r²SCAN single point, 4 runs: from 5 s (11 atoms, 16 k-points) to 31 s (87 atoms, 1 k-point, charged cell) on 4 vCPUs, summing to 94 s.", "The learned potential PET-MAD, relaxations and nudged elastic bands for a vacancy's hops, then single points of the smaller cell in PET-OMat (87 atoms, at least 4 paths, minima and saddles relaxed again with 175 atoms): 6.3 min on 16 vCPUs (AMD EPYC).", "The learned potential PET-MAD, finite-difference Hessian to precondition DFT's steps, 2 runs (87 atoms): 2.2 to 2.3 min each on 4 vCPUs (AMD EPYC).", "Together these used 2.9 vCPU-hours."]}}